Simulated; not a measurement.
{"material": "amorphous C₅₂Si₃₄H₁₄ at 2.204 g/cm³", "nominal_atomic_percent": {"C": 52.0, "H": 14.0, "Si": 34.0}, "how_its_cells_were_made": "Learned potentials (NEPs) cooled 6 melts of about 114 atoms (starting temperature 3600 to 4000 K) at 8.2 to 31 K/ps, at the stated density. Of several coolings of each, the amorphous one of lowest energy was annealed by the learned potential PET-MAD. The amorphous ones were 6 from the NEP fitted to PBEsol. VASP, in r²SCAN+rVV10 without spin, then relaxed each glass's atoms at 0 K. Springs hindered gas molecules from forming while it was hot. The density is an input. So fast a quench leaves far more dangling bonds than a real film has, and the composition may really crystallise or unmix.", "cell": "Number 4 of 6. One cell's values scatter about the glass's.", "atoms_in_the_cell": {"C": 60, "H": 16, "Si": 39}, "structure": {"method": "A learned potential's quench, last relaxed in r²SCAN+rVV10 by our DFT code.", "cubic_cell_side_angstrom": 11.134, "positions_angstrom": {"C": [[9.45, 9.02, 0.19], [3.77, 10.44, 8.44], [8.21, 10.17, 3.49], [6.23, 6.42, 3.08], [0.44, 8.53, 4.72], [9.95, 10.98, 6.22], [2.52, 8.59, 9.74], [6.68, 5.46, 5.81], [1.27, 9.16, 3.66], [2.54, 9.68, 3.87], [6.19, 6.87, 5.96], [9.96, 1.07, 0.69], [9.58, 5.06, 0.2], [8.49, 6.69, 9.05], [6.64, 0.34, 5.34], [1.94, 10.37, 1.08], [9.34, 6.24, 3.28], [0.49, 5.51, 4.66], [5.27, 9.13, 4.49], [8.72, 1.93, 4.63], [9.45, 0.24, 9.18], [9.66, 4.34, 6.35], [10.51, 1.24, 6.74], [10.3, 3.41, 2.67], [9.31, 7.17, 6.05], [3.3, 7.29, 7.09], [5.37, 1.15, 8.84], [4.44, 9.79, 5.47], [3.5, 6.75, 4.58], [2.05, 10.88, 5.92], [5.03, 10.89, 2.27], [10.52, 3.32, 8.9], [7.72, 2.69, 10.2], [7.01, 2.59, 2.3], [6.54, 5.25, 0.16], [7.63, 7.6, 0.94], [5.15, 3.77, 8.89], [0.51, 6.4, 7.62], [6.46, 3.18, 3.62], [2.37, 2.01, 9.76], [7.91, 8.82, 0.03], [7.15, 0.15, 0.3], [1.52, 0.79, 9.22], [9.18, 10.48, 2.36], [10.45, 8.97, 8.33], [7.39, 9.31, 7.41], [3.1, 10.03, 5.19], [4.62, 7.89, 0.94], [8.24, 8.74, 4.05], [4.99, 2.46, 0.44], [4.98, 0.07, 8.13], [9.93, 9.41, 1.61], [2.85, 6.95, 5.77], [7.9, 5.25, 8.74], [7.45, 2.78, 6.94], [0.75, 9.29, 7.68], [3.75, 9.46, 9.36], [7.03, 9.94, 0.41], [9.42, 0.66, 2.0], [5.57, 7.14, 9.16]], "H": [[10.41, 2.06, 0.66], [2.0, 2.91, 9.25], [0.23, 1.57, 6.12], [0.97, 4.59, 4.99], [1.18, 3.78, 6.93], [10.75, 0.4, 0.32], [10.53, 5.49, 10.98], [4.32, 2.94, 1.16], [11.04, 2.94, 2.02], [9.88, 8.01, 0.01], [10.69, 3.46, 3.68], [2.9, 6.48, 3.71], [2.06, 2.17, 10.8], [0.78, 5.74, 3.63], [2.0, 0.73, 5.43], [4.68, 3.94, 7.91]], "Si": [[8.56, 0.16, 4.96], [5.86, 10.46, 6.68], [6.63, 3.42, 0.51], [7.26, 8.14, 9.07], [6.27, 10.49, 3.78], [7.88, 4.63, 6.97], [7.9, 7.34, 2.8], [9.26, 2.56, 6.26], [8.21, 6.23, 10.97], [9.87, 7.95, 4.38], [4.28, 2.3, 9.85], [6.36, 4.87, 4.11], [9.11, 10.22, 7.73], [0.02, 4.47, 7.58], [10.38, 9.89, 9.95], [5.47, 9.42, 1.18], [7.69, 8.09, 5.9], [8.82, 2.18, 2.87], [1.82, 7.76, 8.18], [9.79, 5.58, 5.04], [6.61, 2.51, 8.58], [8.52, 1.04, 10.56], [5.21, 7.31, 4.37], [9.06, 3.92, 9.76], [5.01, 7.18, 7.4], [2.05, 10.81, 7.81], [5.96, 6.68, 1.24], [6.95, 2.17, 5.19], [1.51, 10.2, 10.43], [5.94, 1.15, 1.36], [6.1, 5.29, 9.47], [1.03, 6.87, 5.74], [9.97, 7.24, 7.86], [0.39, 9.92, 5.99], [9.79, 5.01, 2.03], [0.56, 9.63, 2.0], [4.26, 8.02, 10.31], [3.23, 10.36, 2.29], [10.83, 1.49, 8.62]]}}, "density": {"method": "It's an input.", "g_per_cm3": 2.2}, "pressure": {"method": "The static pressure at that density, in r²SCAN+rVV10 by our DFT code.", "known_error": "It was within 1.5 GPa of VASP's in 19 films. It depends on the quench, and isn't a prediction of a deposited film's stress.", "gpa": -2.3}, "thermal_conductivity": {"method": "Calculated by the harmonic theory of Allen and Feldman, in r²SCAN+rVV10 without spin, by our plane-wave PAW DFT code. That relaxed the cell's atoms again at its volume, to 0.003 eV/Å, and found its force constants by perturbation theory, at 500 eV and the k-point (¼, ¼, ¼). They were interpolated to 4×4×4 wavevectors. The long-ranged forces of the Born charges are left out in this cell, where the filled and empty levels at that k-point, which may be a defect's, lie within 0.5 eV, and the levels there are smeared by 0.05 eV. A mode's diffusivity sums its couplings to the others by the heat flux, and we gave that sum's delta function a Gaussian's standard deviation of 1.8 meV, which is four spacings of the lower half of the modes. The modes have Bose–Einstein statistics, and the structure is frozen at every temperature. Anharmonicity, the long free paths of sound waves, any electrons' heat and a film's interfaces are left out.", "known_error": "It failed its check, and can read far too low. For 17 films of silicon nitride, silicon and carbon at room temperature, it gave a median 0.7 of the measured value, and 0.4 to 1.0 for eight in ten. It told them apart no better than one constant does. Hydrogenated silicon came out at a third of the measured value, and a bulk diamond-like carbon at under a tenth. Three carbon films read 0.8 to 1.5 at room temperature, and 0.4 to 0.9 at 100 K.", "cautions": ["Some of these results are doubtful; see the notes after them."], "at_300_k_w_per_m_k": 0.931, "along_x_y_and_z_at_300_k_w_per_m_k": [0.867, 0.954, 0.974], "by_temperature_w_per_m_k": {"100 K": 0.391, "150 K": 0.601, "200 K": 0.752, "250 K": 0.857, "300 K": 0.931, "400 K": 1.02, "500 K": 1.08, "600 K": 1.11}, "notes_on_the_results": {"cautions": ["In this cell, halving or doubling the Gaussian changes the value at 100 K by 17%."]}}, "run_times": ["r²SCAN+rVV10 relaxation, perturbation theory and Allen–Feldman sums in our DFT code (115 atoms): 614 s on 16 vCPUs (AMD EPYC)."]}